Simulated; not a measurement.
{"material": "amorphous SiO₂/largely crystalline HfO₂ with an oxide layer of 50% Ge and 50% In", "family": "dipole layers between amorphous silica and largely crystalline hafnia", "design": {"dopant": "In", "codopant": "Ge", "share": 50}, "added_cations_1e14_per_cm2": {"Ge": 3.63, "In": 3.63}, "method": "Learned potentials made this structure. NEP89 quenched the two films, and PET-MAD relaxed them, and then, with every mass set to 25 u, melted the middle of the stack at 5000 K, held it at 3200 K for 4.5 ps, cooled it to 1400 K in 9 ps and then to 100 K, and relaxed it. r²SCAN at 500 eV (PAW, Γ point, dipole correction) then relaxed it for up to 12 steps, towards 0.12 eV/Å. Atoms tagged 0 stayed where the potentials put them, and those tagged 2 moved as one body. The undoped stacks' and crystalline oxides' values were calculated beforehand in the DFT code, with the same PAW files. A threshold shift is the vacuum step of a blank, which is the same stack with a layer of HfO₂, less this stack's.", "check_against_measurements": "This method missed its check: for six elements, differences between mean shifts were 0.32 V off, where 0.25 was allowed and predicting no change gives 0.44. That supports a large change's direction, and not its size. The other quantities are unchecked. No measured shift was compared for Ge. No measured shift was compared for In.", "limits": "There is no silicon channel, gate metal or fixed charge, and the layer was put at the interface by hand. The potentials have no explicit long-range electrostatics. PET-MAD's energies favour large dipoles more than r²SCAN's do, so it probably exaggerates differences between layers. The slab's free faces can set its gap. The melt's height is fixed by an assumed volume for each oxide, which the added thickness mostly repeats.", "note": "This is one small glass. Its step scatters from glass to glass by 0.6 to 1.2 V, depending on the layer, so only the mean of many is a prediction. A state's shares are as the DFT code divides it among the atoms, and another division would give other shares.", "zero_of_the_shifts": "The blank only adds HfO₂ to HfO₂, which should shift nothing, yet its vacuum step lies 0.26 ± 0.05 V from that of the stack with no layer, for an unknown cause. So the zero of these shifts is unsure by about that much, and those from the blank were mostly more negative than the measured ones. This layer's mean shift is negative from the blank and positive from the stack with no layer, so the calculation doesn't show which way it moves a threshold.", "threshold_shift_of_all_cells_V": {"mean": -0.031, "standard_error": 0.067, "cells": 126, "mean_from_the_stack_with_no_layer": 0.234}, "r2SCAN": {"vacuum_step_hafnia_less_silica_eV": -1.695, "slab_gap_eV": 3.292, "highest_filled_state_shares": {"O": 0.95, "Si": 0.03, "Hf": 0.0, "Ge": 0.0, "In": 0.02}, "lowest_empty_state_shares": {"O": 0.55, "Si": 0.03, "Hf": 0.05, "Ge": 0.06, "In": 0.31}, "threshold_shift_V": 0.111, "largest_force_left_eV_per_angstrom": 0.091, "dopants": {"Ge": {"effective_coordination_number": 4.45, "oxygen_bond_angstrom": 1.802, "share_of_its_oxygens_on_Si": 0.41, "share_of_its_oxygens_on_Hf": 0.65}, "In": {"effective_coordination_number": 4.81, "oxygen_bond_angstrom": 2.124, "share_of_its_oxygens_on_Si": 0.41, "share_of_its_oxygens_on_Hf": 0.59}}, "Si_O_Si_bridges": 41, "oxygens_on_one_Si": 14, "O_O_bonds": 0}, "structure_from_the_learned_potentials": {"cell_angstrom": [10.5, 10.5, 29.0], "elements": "O O Si O O O O Si O O O Si O O O Si O Si Si O O O O O O O Si O Si Si O O O Si O O Si O Si O Si O O O O Si O O Si O Si O O O O Si O O Si O O Si Si O O Si Si O Si Si O O O Hf O Hf O Hf Hf Hf Hf Hf O O O O O Hf O O O O O O O Hf O Hf O Hf O Hf O O Hf O Hf O Hf O O O Hf O O O O Hf O O O O O Hf O Hf Hf O O O Hf O Hf O O O O Hf O Hf O O O O O O Ge O Ge O In O O O Ge O O Ge In O In O O In O O", "tags": "0111011001111001111101001101100101010000011001100000110001111011000011011112221212222212111212112221222111221211112221221212112112111111222221211111111111111111111111", "positions_angstrom": [[8.967, 6.445, 8.31], [7.325, 0.272, 9.957], [1.312, 3.578, 12.059], [5.083, 6.766, 9.836], [9.405, 0.626, 8.196], [7.797, 6.48, 15.466], [9.224, 4.967, 10.504], [9.169, 3.607, 6.441], [5.308, 5.463, 5.482], [8.416, 3.766, 12.971], [5.601, 2.074, 13.638], [6.276, 6.73, 10.95], [3.316, 8.904, 12.516], [7.286, 8.563, 8.074], [1.901, 3.538, 7.723], [0.546, 0.709, 11.938], [6.211, 0.202, 15.27], [2.038, 4.338, 9.125], [8.943, 0.048, 9.639], [2.985, 9.482, 9.894], [4.008, 9.13, 7.563], [3.608, 4.734, 9.297], [6.119, 5.39, 7.915], [0.86, 5.498, 8.983], [4.915, 0.091, 11.425], [3.786, 0.29, 14.874], [3.455, 10.267, 8.558], [6.609, 5.277, 11.507], [3.37, 10.048, 11.375], [6.698, 5.622, 6.363], [3.082, 10.198, 5.401], [9.978, 0.717, 10.706], [2.336, 0.606, 7.734], [4.998, 1.367, 14.898], [7.866, 4.524, 6.016], [0.492, 2.242, 12.571], [9.377, 0.523, 6.569], [7.292, 7.122, 6.007], [1.704, 3.716, 6.12], [3.676, 7.601, 5.267], [1.979, 0.696, 6.139], [2.144, 0.586, 11.644], [5.675, 7.685, 12.122], [3.804, 6.419, 7.447], [4.608, 0.813, 9.081], [3.365, 5.019, 13.776], [6.022, 2.426, 10.661], [8.884, 2.026, 6.117], [8.414, 7.812, 8.984], [9.402, 3.874, 8.026], [4.685, 5.792, 8.638], [0.396, 0.261, 5.992], [1.622, 3.491, 10.464], [2.708, 3.845, 12.855], [2.661, 4.949, 5.557], [9.754, 5.168, 8.931], [0.123, 4.007, 5.759], [0.304, 4.769, 12.496], [9.211, 5.017, 12.15], [3.395, 6.409, 12.947], [7.608, 7.373, 10.327], [7.172, 8.71, 6.44], [9.04, 6.983, 14.491], [4.946, 4.688, 14.045], [8.358, 9.813, 6.071], [4.127, 9.036, 5.946], [3.829, 6.07, 5.864], [2.122, 2.226, 5.564], [4.322, 7.736, 12.975], [5.781, 0.91, 10.266], [5.762, 9.239, 5.774], [9.402, 8.968, 9.511], [7.8, 2.049, 19.911], [7.927, 0.128, 16.651], [9.348, 4.241, 18.184], [3.886, 9.453, 22.198], [0.384, 5.572, 23.678], [2.133, 1.616, 23.302], [2.293, 10.385, 16.26], [7.381, 4.209, 22.208], [5.444, 5.296, 19.251], [2.134, 6.869, 23.306], [9.124, 5.619, 21.727], [7.386, 8.017, 23.733], [9.122, 0.368, 21.715], [0.384, 8.015, 23.729], [3.976, 9.635, 20.113], [0.383, 4.206, 22.204], [7.319, 9.981, 20.087], [1.074, 0.718, 14.989], [0.447, 6.93, 19.724], [5.636, 8.339, 21.917], [4.443, 4.926, 17.465], [2.132, 5.618, 21.723], [0.722, 9.037, 16.115], [9.108, 0.419, 19.608], [7.381, 2.764, 23.731], [7.383, 9.455, 22.198], [9.13, 3.093, 21.914], [9.292, 5.646, 19.641], [9.133, 8.339, 21.914], [0.382, 9.454, 22.2], [7.378, 0.322, 23.673], [6.923, 5.199, 17.495], [4.314, 8.403, 18.668], [0.381, 4.346, 20.072], [9.129, 1.618, 23.3], [5.632, 3.092, 21.917], [2.134, 0.368, 19.581], [5.635, 5.621, 21.725], [3.874, 1.47, 19.428], [2.541, 5.175, 15.165], [0.37, 2.878, 18.168], [6.9, 8.688, 16.536], [3.885, 0.319, 23.671], [2.135, 3.089, 21.912], [0.384, 2.762, 23.724], [7.65, 3.164, 18.103], [5.631, 0.369, 21.713], [3.884, 8.014, 23.729], [7.414, 4.827, 19.988], [2.134, 8.339, 21.914], [6.031, 7.278, 18.493], [5.635, 6.868, 23.311], [1.198, 6.363, 17.446], [2.043, 5.528, 19.476], [5.631, 1.615, 23.301], [8.878, 7.067, 18.146], [0.451, 1.616, 19.717], [0.375, 0.321, 23.671], [5.964, 1.161, 19.795], [9.191, 9.643, 17.899], [0.258, 8.283, 18.16], [9.005, 0.742, 15.028], [4.17, 9.2, 16.816], [0.286, 9.599, 19.966], [7.38, 5.572, 23.689], [9.132, 6.869, 23.31], [3.88, 2.761, 23.731], [3.884, 4.206, 22.205], [2.13, 0.366, 21.718], [2.176, 9.236, 18.257], [3.883, 5.571, 23.68], [3.76, 4.387, 20.087], [7.51, 3.025, 16.01], [4.86, 7.938, 14.517], [7.38, 6.958, 17.185], [4.668, 2.423, 16.105], [1.002, 5.365, 15.982], [0.259, 3.698, 15.994], [5.736, 4.332, 15.888], [1.985, 4.011, 18.081], [8.834, 6.398, 12.968], [3.622, 6.788, 19.393], [10.323, 9.964, 14.648], [1.951, 1.344, 17.618], [9.141, 1.655, 17.72], [5.408, 9.154, 15.584], [3.773, 2.957, 17.977], [5.764, 3.167, 18.871], [9.239, 2.855, 14.728], [6.574, 0.873, 17.878], [10.424, 6.326, 15.018], [6.208, 3.507, 12.352], [9.091, 8.608, 14.623], [0.037, 10.015, 12.895]]}, "structure_after_r2SCAN": {"cell_angstrom": [10.5, 10.5, 29.0], "elements": "O O Si O O O O Si O O O Si O O O Si O Si Si O O O O O O O Si O Si Si O O O Si O O Si O Si O Si O O O O Si O O Si O Si O O O O Si O O Si O O Si Si O O Si Si O Si Si O O O Hf O Hf O Hf Hf Hf Hf Hf O O O O O Hf O O O O O O O Hf O Hf O Hf O Hf O O Hf O Hf O Hf O O O Hf O O O O Hf O O O O O Hf O Hf Hf O O O Hf O Hf O O O O Hf O Hf O O O O O O Ge O Ge O In O O O Ge O O Ge In O In O O In O O", "tags": "0111011001111001111101001101100101010000011001100000110001111011000011011112221212222212111212112221222111221211112221221212112112111111222221211111111111111111111111", "positions_angstrom": [[8.967, 6.445, 8.31], [7.336, 0.237, 9.961], [1.364, 3.498, 12.002], [5.08, 6.82, 9.796], [9.405, 0.626, 8.196], [7.917, 6.36, 15.277], [9.241, 4.942, 10.474], [9.169, 3.607, 6.441], [5.308, 5.463, 5.482], [8.484, 3.776, 12.86], [5.899, 1.987, 13.471], [6.278, 6.762, 10.9], [3.315, 8.85, 12.469], [7.286, 8.563, 8.074], [1.901, 3.538, 7.723], [0.586, 0.654, 11.864], [6.485, 0.044, 15.007], [2.037, 4.339, 9.113], [8.947, 0.035, 9.624], [2.991, 9.469, 9.886], [4.008, 9.13, 7.563], [3.602, 4.749, 9.314], [6.119, 5.39, 7.915], [0.86, 5.498, 8.983], [4.932, 0.085, 11.413], [4.101, 0.081, 14.642], [3.455, 10.267, 8.558], [6.569, 5.3, 11.419], [3.395, 10.03, 11.36], [6.698, 5.622, 6.363], [3.082, 10.198, 5.401], [9.987, 0.733, 10.672], [2.336, 0.606, 7.734], [5.271, 1.217, 14.674], [7.866, 4.524, 6.016], [0.499, 2.186, 12.555], [9.377, 0.523, 6.569], [7.292, 7.122, 6.007], [1.704, 3.716, 6.12], [3.676, 7.601, 5.267], [1.979, 0.696, 6.139], [2.192, 0.605, 11.608], [5.714, 7.733, 12.076], [3.804, 6.419, 7.447], [4.608, 0.813, 9.081], [3.478, 4.925, 13.612], [6.047, 2.423, 10.546], [8.884, 2.026, 6.117], [8.414, 7.812, 8.984], [9.402, 3.874, 8.026], [4.685, 5.792, 8.638], [0.396, 0.261, 5.992], [1.613, 3.424, 10.406], [2.783, 3.73, 12.751], [2.661, 4.949, 5.557], [9.754, 5.168, 8.931], [0.123, 4.007, 5.759], [0.393, 4.715, 12.447], [9.312, 5.004, 12.091], [3.491, 6.304, 12.761], [7.63, 7.393, 10.329], [7.172, 8.71, 6.44], [9.169, 6.924, 14.372], [5.049, 4.565, 13.864], [8.358, 9.813, 6.071], [4.127, 9.036, 5.946], [3.829, 6.07, 5.864], [2.122, 2.226, 5.564], [4.338, 7.677, 12.89], [5.798, 0.89, 10.236], [5.762, 9.239, 5.774], [9.419, 8.962, 9.496], [7.981, 1.876, 19.678], [8.155, -0.067, 16.39], [9.532, 4.073, 17.946], [4.079, 9.277, 21.946], [0.578, 5.395, 23.426], [2.326, 1.44, 23.049], [2.541, 10.222, 16.037], [7.574, 4.033, 21.956], [5.624, 5.12, 19.017], [2.327, 6.692, 23.054], [9.317, 5.443, 21.474], [7.579, 7.84, 23.481], [9.315, 0.192, 21.463], [0.577, 7.838, 23.477], [4.186, 9.462, 19.873], [0.577, 4.029, 21.951], [7.516, 9.797, 19.839], [1.417, 0.509, 14.674], [0.618, 6.757, 19.518], [5.83, 8.162, 21.665], [4.632, 4.766, 17.228], [2.326, 5.442, 21.471], [0.939, 8.916, 15.916], [9.292, 0.257, 19.361], [7.574, 2.588, 23.479], [7.576, 9.278, 21.946], [9.323, 2.916, 21.662], [9.467, 5.475, 19.393], [9.326, 8.162, 21.662], [0.576, 9.278, 21.948], [7.571, 0.146, 23.42], [7.103, 5.038, 17.286], [4.449, 8.217, 18.449], [0.567, 4.164, 19.823], [9.322, 1.442, 23.048], [5.825, 2.916, 21.665], [2.326, 0.2, 19.333], [5.828, 5.444, 21.472], [4.063, 1.292, 19.178], [2.691, 5.131, 15.006], [0.55, 2.714, 17.942], [7.037, 8.535, 16.335], [4.078, 0.143, 23.419], [2.328, 2.913, 21.66], [0.577, 2.586, 23.472], [7.835, 2.992, 17.858], [5.824, 0.193, 21.461], [4.077, 7.837, 23.476], [7.601, 4.646, 19.755], [2.327, 8.163, 21.662], [6.182, 7.102, 18.283], [5.828, 6.692, 23.059], [1.359, 6.206, 17.257], [2.218, 5.355, 19.233], [5.825, 1.438, 23.049], [9.035, 6.912, 17.934], [0.654, 1.436, 19.477], [0.569, 0.145, 23.419], [6.158, 0.978, 19.535], [9.388, 9.469, 17.673], [0.434, 8.117, 17.963], [9.308, 0.657, 14.876], [4.423, 9.205, 16.687], [0.482, 9.425, 19.728], [7.574, 5.396, 23.436], [9.326, 6.693, 23.058], [4.074, 2.585, 23.478], [4.077, 4.029, 21.953], [2.324, 0.19, 21.466], [2.378, 9.04, 18.035], [4.077, 5.395, 23.428], [3.937, 4.19, 19.834], [7.708, 2.898, 15.778], [4.84, 7.796, 14.457], [7.517, 6.819, 16.993], [4.877, 2.245, 15.883], [1.136, 5.234, 15.789], [0.429, 3.572, 15.76], [5.934, 4.169, 15.663], [2.166, 3.844, 17.822], [8.964, 6.414, 12.834], [3.795, 6.599, 19.199], [10.557, 9.834, 14.484], [2.138, 1.163, 17.375], [9.344, 1.489, 17.5], [5.566, 9.062, 15.372], [3.956, 2.798, 17.738], [5.948, 2.988, 18.621], [9.415, 2.751, 14.481], [6.833, 0.718, 17.628], [10.545, 6.241, 14.882], [6.311, 3.504, 12.208], [9.232, 8.544, 14.584], [0.108, 9.873, 12.722]]}, "run_times": ["melt and quench of 2 cells with the learned potential PET-MAD, 64 runs (166 atoms): 2,093 to 8,731 s each on 4 vCPUs (AMD EPYC, Intel Xeon).", "r²SCAN relaxation, 128 runs (166 atoms): 123 to 1,197 s each on 16 vCPUs (AMD EPYC, Intel Xeon).", "HSE06 single point, 4 runs (166 atoms): 577 to 977 s each on 16 vCPUs (AMD EPYC, Intel Xeon)."]}